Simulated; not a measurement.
{"formula": "GaSnSe3", "space_group": "Cmc2_1", "property": "phonon spectrum", "method": {"name": "harmonic phonons by finite displacements in r²SCAN+rVV10", "program": "Our DFT code for the forces and phonopy 4.13 for the interpolation, with our own scripts for the force constants and sums", "known_error": "In our tests of r²SCAN, 11 of 136 crystals with a measured structure had an imaginary mode, and in 7 crystals whose lowest mode was at 20i to 73i cm⁻¹, VASP's lay within 9 cm⁻¹ of it."}, "notes": ["The force constants are from frozen waves at 6 distinct wavevectors, on a superlattice that is at least 7 Å across. The softest waves were calculated again with more k-points.", "The electrons are smeared by 0.15 eV, which weakens any anomaly that comes from the Fermi surface.", "The zone's boundary is listed only where a wave doubles the cell.", "In a metal an imaginary mode can depend on the functional: in our test on a compound without moments, one of about 70i cm⁻¹ in r²SCAN was a real 75 in PBEsol.", "The k-points can move a metal's low modes far: in our tests a denser mesh raised one by half in one metal, and made a large imaginary one real in another.", "The dispersion's lines are in the reciprocal axes of the conventional cell, and run from Γ up to the wave that doubles the primitive cell. A point with * is interpolated, which is least sure for the lowest branches, and can make a real mode imaginary. On a superlattice under 10 Å across, a low mode with * can be off by half or more, as one was in our test of HfVGe. A mode with * that lies below the lowest calculated one may be the interpolation's own error.", "A negative frequency is an imaginary one.", "Wavevectors q are in the reciprocal axes of the conventional cell. After ≡ comes the shortest equivalent one.", "The values leave out spin–orbit coupling."], "caution": "Some of these results are doubtful; see the notes after them.", "values": {"has_imaginary_modes": true, "most_imaginary_frequency_cm-1": -18, "most_imaginary_at": "q = (1, 0, 0) ≡ (0, 1, 0)", "highest_frequency_cm-1": 262, "optical_frequencies_at_gamma_cm-1": [-11, 43, 48, 63, 64, 71, 80, 83, 91, 94, 100, 118, 128, 144, 147, 148, 148, 166, 177, 196, 198, 202, 202, 230, 243, 259, 262], "frequencies_at_zone_boundary_cm-1": {"q = (1, 0, 0) ≡ (0, 1, 0)": [-18, -5, 20, 30, 44, 48, 57, 64, 69, 77, 83, 91, 93, 103, 116, 131, 144, 147, 147, 148, 167, 176, 194, 198, 202, 202, 232, 239, 258, 262], "q = (1, 0, 1/2) ≡ (0, 1, 1/2)": [30, 30, 32, 32, 51, 51, 61, 61, 76, 76, 93, 93, 102, 102, 125, 125, 137, 137, 145, 145, 167, 167, 193, 193, 201, 201, 236, 236, 260, 260], "q = (0, 0, 1/2)": [31, 31, 31, 31, 52, 52, 60, 60, 74, 74, 94, 94, 104, 104, 123, 123, 136, 136, 145, 145, 166, 166, 193, 193, 201, 201, 235, 235, 260, 260], "q = (1/2, 1/2, 1/2)": [43, 43, 63, 63, 66, 66, 85, 85, 90, 90, 100, 100, 107, 107, 126, 126, 142, 142, 157, 157, 173, 173, 186, 186, 209, 209, 228, 228, 260, 260], "q = (1/2, 1/2, 0)": [43, 46, 62, 65, 68, 68, 80, 81, 94, 95, 100, 100, 116, 117, 127, 127, 143, 144, 150, 151, 165, 166, 190, 190, 215, 215, 220, 222, 255, 255]}, "dispersion_cm-1": {"(ζ, 0, 0)": {"ζ = 0": [-11, 0, 0, 0, 43, 48, 63, 63, 71, 80, 83, 91, 94, 100, 118, 128, 144, 147, 148, 148, 166, 177, 196, 198, 202, 202, 230, 243, 259, 262], "ζ = 1/6*": [-24, 25, 31, 43, 54, 56, 63, 70, 83, 88, 90, 98, 100, 103, 119, 129, 141, 145, 150, 152, 161, 174, 192, 194, 208, 209, 224, 234, 257, 260], "ζ = 1/2*": [43, 46, 62, 65, 67, 68, 80, 82, 93, 95, 100, 100, 116, 117, 126, 127, 143, 143, 150, 151, 165, 166, 190, 190, 215, 215, 220, 222, 255, 255], "ζ = 1": [-18, -5, 20, 30, 44, 48, 57, 64, 69, 77, 83, 91, 93, 103, 116, 131, 144, 147, 147, 148, 167, 176, 194, 198, 202, 202, 232, 239, 258, 262]}, "(0, ζ, 0)": {"ζ = 0": [-11, 0, 0, 0, 43, 48, 63, 63, 71, 80, 83, 91, 94, 100, 118, 128, 144, 147, 148, 148, 166, 177, 196, 198, 202, 202, 230, 243, 259, 262], "ζ = 1/2*": [-17, -4, 16, 20, 43, 48, 60, 64, 70, 78, 83, 91, 93, 102, 117, 129, 144, 147, 147, 148, 166, 177, 195, 198, 202, 202, 231, 241, 259, 262], "ζ = 1": [-18, -5, 20, 30, 44, 48, 57, 64, 69, 77, 83, 91, 93, 103, 116, 131, 144, 147, 147, 148, 167, 176, 194, 198, 202, 202, 232, 239, 258, 262]}, "(0, 0, ζ)": {"ζ = 0": [-11, 0, 0, 0, 43, 48, 63, 63, 71, 80, 83, 91, 94, 100, 118, 128, 144, 147, 148, 148, 166, 177, 196, 198, 202, 202, 230, 243, 259, 262], "ζ = 1/4*": [17, 21, 23, 37, 47, 50, 63, 64, 65, 72, 88, 93, 96, 106, 118, 133, 139, 140, 144, 146, 165, 175, 195, 195, 201, 201, 230, 241, 259, 261], "ζ = 1/2": [31, 31, 31, 31, 52, 52, 60, 60, 74, 74, 94, 94, 104, 104, 123, 123, 136, 136, 145, 145, 166, 166, 193, 193, 201, 201, 235, 235, 260, 260]}}, "density_of_states": {"bin_width_cm-1": 20, "percent_of_modes": [1, 5, 10, 11, 13, 8, 8, 11, 7, 7, 7, 6, 6, 1], "percent_imaginary": 0.8}, "mean_frequency_cm-1": null, "zero_point_energy_meV_per_atom": null, "vibrational_entropy_J_per_K_mol_atoms": null, "isochoric_heat_capacity_J_per_K_mol_atoms": null}, "structure": {"cell": {"a": 3.882, "b": 20.573, "c": 6.619}, "sites": [["Ga", "4a", 0, 0.1198, 0], ["Sn", "4a", 0, 0.3365, 0.0608], ["Se", "4a", 0, 0.0956, 0.352], ["Se", "4a", 0, 0.2239, 0.8227], ["Se", "4a", 0, 0.4362, 0.3524]], "relaxed_in": "r²SCAN+rVV10", "starting_structure": "a calculated one from the Alexandria database"}, "ground_state": {"method": "r²SCAN+rVV10", "program": "our DFT code", "energy_above_hull_meV_per_atom": 66, "magnetic_order": "none"}, "notes_on_the_results": {"notes": ["There are imaginary modes at 2 of the 6 wavevectors that were calculated. The lowest calculated mode is 18i cm⁻¹ at the zone-boundary point q = (1, 0, 0) ≡ (0, 1, 0). It has 60% of its kinetic energy on Se, 30% on Sn and 10% on Ga, and moves the atoms mostly along a. Se moves furthest. So the crystal, as calculated, would probably distort at 0 K, unless zero-point motion prevents it. Heat can make such a structure stable, which harmonic phonons can't show.", "The sums over the modes don't count as values, since they need every mode to be real. With every imaginary mode, which is 0.8% of all, taken as a real one of the same size, the sums over the zone give a mean frequency of 131 cm⁻¹, a zero-point energy of 24.4 meV per atom, and at 298 K an entropy of 41.0 and a heat capacity of 23.9 J/(K·mol of atoms). The lowest gap in the spectrum runs from 177 to 185 cm⁻¹."]}, "run_times": {"this_property": ["Our DFT code, r²SCAN+rVV10 single point, 112 runs: from 15 s (10 atoms, 288 k-points) to 3.0 min (20 atoms, 384 k-points) on 16 vCPUs, summing to 2.4 h.", "phonopy, phonon spectrum and thermal properties from given force constants (10 atoms): 1 s on 4 vCPUs (Intel Xeon).", "phonopy, phonon density of states from given force constants (10 atoms): 1 s on 4 vCPUs (Intel Xeon).", "phonopy, phonon dispersion from given force constants (10 atoms): 1 s on 4 vCPUs (Intel Xeon).", "Together these used 39 vCPU-hours."]}}